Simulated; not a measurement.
{"formula": "BaAgAuSiTe4", "space_group": "C2", "property": "Raman spectrum", "method": {"name": "harmonic modes at Γ, from force constants by displacements in r²SCAN+rVV10, and Born charges and Raman tensors by perturbation theory in r²SCAN, with Placzek's formula for a powder's areas at 532 nm and 300 K, off resonance", "program": "The DFT code, with our own scripts for the modes, their symmetries and their areas", "known_error": "In our tests on 40 insulators, half of 110 measured Raman lines were met within 1.4%, and nine in ten within 7%."}, "notes": ["Strongest means of largest area. Widths aren't calculated, and a narrow line may stand taller.", "Only a few kinds of bond are examined in naming a mode's motion, so it may also stretch others.", "Stability away from Γ wasn't calculated.", "The values leave out spin–orbit coupling.", "The remaining notes are on the crystal's structure and ground state.", "r²SCAN+rVV10 puts Cu's and Ag's filled d levels too high, so such a compound's gap is typically 0.6 to 1.1 eV too narrow, and can close."], "caution": "Some of these results are doubtful; see the notes after them.", "values": {"lines_allowed_by_symmetry": 21, "strongest_line_cm-1": null, "strongest_line_percent_of_area": null, "strongest_line_efficiency_1e-9_per_cm_per_sr": null, "total_efficiency_1e-9_per_cm_per_sr": null, "lines": [{"frequency_cm-1": 9, "symmetry": "B", "area_percent_of_strongest": null, "kinetic_energy_and_motion": "Ag 34%, Te 29%, Ba 20%"}, {"frequency_cm-1": 21, "symmetry": "B", "area_percent_of_strongest": null, "kinetic_energy_and_motion": "Ag 49%, Au 37%"}, {"frequency_cm-1": 26, "symmetry": "B", "area_percent_of_strongest": null, "kinetic_energy_and_motion": "Te 49%, Ba 42%"}, {"frequency_cm-1": 35, "symmetry": "A", "area_percent_of_strongest": null, "kinetic_energy_and_motion": "Au 36%, Ag 31%, Te 20%"}, {"frequency_cm-1": 45, "symmetry": "B", "area_percent_of_strongest": null, "kinetic_energy_and_motion": "Te 39%, Au 37%"}, {"frequency_cm-1": 71, "symmetry": "B", "area_percent_of_strongest": null, "kinetic_energy_and_motion": "Te 65%"}, {"frequency_cm-1": 78, "symmetry": "A", "area_percent_of_strongest": null, "kinetic_energy_and_motion": "Te 46%, Ba 42%"}, {"frequency_cm-1": 84, "symmetry": "A", "area_percent_of_strongest": null, "kinetic_energy_and_motion": "Ag 47%, Au 40%"}, {"frequency_cm-1": 88, "symmetry": "A", "area_percent_of_strongest": null, "kinetic_energy_and_motion": "Te 92%"}, {"frequency_cm-1": 88, "symmetry": "B", "area_percent_of_strongest": null, "kinetic_energy_and_motion": "Te 60%, Ba 39%"}, {"frequency_cm-1": 99, "symmetry": "B", "area_percent_of_strongest": null, "kinetic_energy_and_motion": "Te 55%, Ba 44%"}, {"frequency_cm-1": 102, "symmetry": "B", "area_percent_of_strongest": null, "kinetic_energy_and_motion": "Te 78%"}, {"frequency_cm-1": 104, "symmetry": "A", "area_percent_of_strongest": null, "kinetic_energy_and_motion": "Te 96%"}, {"frequency_cm-1": 121, "symmetry": "A", "area_percent_of_strongest": null, "kinetic_energy_and_motion": "Te 73%, Ba 25%"}, {"frequency_cm-1": 137, "symmetry": "A", "area_percent_of_strongest": null, "kinetic_energy_and_motion": "Te 99%"}, {"frequency_cm-1": 148, "symmetry": "A", "area_percent_of_strongest": null, "kinetic_energy_and_motion": "Te 100%"}, {"frequency_cm-1": 166, "symmetry": "B", "area_percent_of_strongest": null, "kinetic_energy_and_motion": "Ag 63%, Te 37%"}, {"frequency_cm-1": 176, "symmetry": "B", "area_percent_of_strongest": null, "kinetic_energy_and_motion": "Te 51%, Au 48%; stretches Au–Te"}, {"frequency_cm-1": 330, "symmetry": "B", "area_percent_of_strongest": null, "kinetic_energy_and_motion": "Si 88%; stretches Si–Te"}, {"frequency_cm-1": 345, "symmetry": "A", "area_percent_of_strongest": null, "kinetic_energy_and_motion": "Si 89%; stretches Si–Te"}, {"frequency_cm-1": 359, "symmetry": "B", "area_percent_of_strongest": null, "kinetic_energy_and_motion": "Si 88%; stretches Si–Te"}], "optical_modes_by_where_symmetry_allows_them": {"Raman and infrared": "9A + 12B"}, "mean_electronic_permittivity": 10.14}, "structure": {"cell": {"a": 10.66, "b": 8.776, "c": 7.334, "beta": 131.82}, "sites": [["Ag", "2a", 0, 0, 0], ["Ba", "2b", 0, 0.6621, 0.5], ["Au", "2a", 0, 0.3273, 0], ["Si", "2b", 0, 0.1592, 0.5], ["Te", "4c", 0.1858, 0.3233, 0.8836], ["Te", "4c", 0.1899, -0.0048, 0.494]], "relaxed_in": "r²SCAN+rVV10", "starting_structure": "a calculated one from the Open Quantum Materials Database"}, "ground_state": {"method": "r²SCAN+rVV10", "program": "dft", "energy_above_hull_meV_per_atom": 33, "magnetic_order": "none"}, "notes_on_the_results": {"notes": ["In r²SCAN+rVV10 the crystal has almost no gap, so any laser would be in resonance.", "In r²SCAN+rVV10 the least direct gap is only 0.32 eV, under our limit of 0.7 eV, below which a response of third order depends strongly on the gap, and may not be converged. So the lines' areas are unsettled, and nothing that rests on them counts as a value.", "Its lines under 50 cm⁻¹ aren't counted among the strongest, in the shares or in the efficiencies. They lie close to the laser's own line, and their areas go nearly as the inverse square of an unsure frequency. As calculated, and in percent of the strongest line above 50 cm⁻¹, those areas are 28 at 9, 12 at 21, 6 at 26, 3 at 35 and 2 at 45 cm⁻¹.", "By the unsettled areas, the line of largest area above 50 cm⁻¹, at 137 cm⁻¹ and of symmetry A, has an efficiency of 259625 × 10⁻⁹ per cm and steradian, and 60% of the area of all the transverse lines above 50 cm⁻¹. Together, they have 429183 × 10⁻⁹ per cm and steradian.", "In the vibration at 137 cm⁻¹, with the largest move of an atom taken as 0.1 Å, the first-order changes of length include +0.02 to +0.03 Å for Si–Te (2.51 to 2.55 Å long), +0.10 Å for Au–Te (2.63 Å long), −0.10 to 0.00 Å for Ag–Te (2.73 to 3.25 Å long, and changing most at 3.25) and −0.03 to +0.02 Å for Ba–Te (3.57 to 3.67 Å long, and changing most at 3.59).", "For the three strongest lines above 50 cm⁻¹ by the unsettled areas, the sites with at least 15% of the kinetic energy are: Te1 (87%) in the A line at 137 cm⁻¹; Te1 (56%) and Te2 (44%) in the A line at 148 cm⁻¹; Ag (47%) and Au (40%) in the A line at 84 cm⁻¹. An element's sites are numbered in the structure's order.", "With a least direct gap of only 0.32 eV in r²SCAN+rVV10, the Raman strengths are rough, and in our test a gap of 1.2 eV gave ZnO the wrong strongest line. They grow fast as a gap narrows, so any error in the gap shows in them, and a laser of 2.33 eV that is near the real gap, or above it, gives other strengths, by resonance.", "The lowest frequency is too near zero to tell whether the crystal would distort, since for such a vibration a real one under 20 cm⁻¹ can't be told from an imaginary one.", "Polar modes are given at their transverse frequencies, with only the Raman area that is scattered within about 15 cm⁻¹ of those. Their longitudinal and oblique waves scatter at other frequencies, up to 364 cm⁻¹, and are left out of the lines, the total and the shares."]}, "run_times": {"this_property": ["r²SCAN+rVV10 finite-difference Γ-point phonons with their ground state, 2 runs (8 atoms): 3.9 min (180 k-points) and 15 min (648 k-points) on 16 vCPUs (AMD EPYC).", "r²SCAN DFPT permittivity and Born charges with their ground state (8 atoms, 180 k-points, 9×9×9 k-mesh for the density and further k-points of its own for the field's response): 2.4 min on 16 vCPUs (AMD EPYC).", "r²SCAN DFPT Raman tensors and χ⁽²⁾ with their ground state (8 atoms, 48 k-points, 6×6×6 k-mesh for the density and further k-points of its own for the field's response): 27 min on 16 vCPUs (Intel Xeon).", "Together these used 13 vCPU-hours."]}}